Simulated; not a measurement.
{"formula": "Y3Co8Ga", "space_group": "R3m", "property": "electric field gradients and quadrupole couplings", "method": {"name": "r²SCAN", "program": "dft", "known_error": "In our tests on 74 crystals, none a known magnet or with a U, 83 quadrupole couplings lay typically 10% from the measured ones, but small ones can be far off, and in four salts with nearly degenerate d orbitals Fe's Mössbauer splittings were mostly 1.6 to 3 times too large."}, "notes": ["The gradients are for atoms at rest. Vzz is the tensor's principal value of largest size. A coupling is the size of eQVzz/h, for the isotope's tabulated quadrupole moment Q (Stone, IAEA, INDC(NDS)-0833, 2021). A site's number counts its element's sites in the structure's order.", "The gradients are those of the magnetic state, whose order, uneven filling of the orbitals or slight distortion can give a site a gradient or an asymmetry that the structure's symmetry forbids. Where it makes a site's atoms differ, the largest is given. An NQR line leaves out the hyperfine field of that order, which would split it.", "The remaining notes are on the crystal's structure and ground state.", "r²SCAN puts the magnetic metals Cr, Fe and Co too low in energy beside many of their compounds, so one that has been made can seem unstable, most of all where that element is among its competing phases.", "r²SCAN can give a metal moments that are too large, or that the real one lacks, and can choose the wrong order."], "structure": {"cell": {"a": 5.026, "c": 24.379}, "sites": [["Y", "3a", 0, 0, 0], ["Y", "3a", 0, 0, 0.1288], ["Y", "3a", 0, 0, 0.5106], ["Co", "3a", 0, 0, 0.3135], ["Co", "3a", 0, 0, 0.8153], ["Co", "9b", 0.1616, 0.8384, 0.9013], ["Co", "9b", 0.1672, 0.8328, 0.3968], ["Ga", "3a", 0, 0, 0.6333]], "relaxed_in": "r²SCAN", "starting_structure": "a calculated one from the Alexandria database"}, "values": {"sites": {"Y1": {"Vzz_1e21_V_per_m2": 2.77, "asymmetry": 0.0}, "Y2": {"Vzz_1e21_V_per_m2": -0.92, "asymmetry": 0.0}, "Y3": {"Vzz_1e21_V_per_m2": -1.12, "asymmetry": 0.0}, "Co1": {"Vzz_1e21_V_per_m2": 0.38, "asymmetry": 0.0, "isotope": "59Co", "quadrupole_coupling_size_MHz": 3.83, "highest_NQR_line_MHz": 0.822}, "Co2": {"Vzz_1e21_V_per_m2": -3.49, "asymmetry": 0.0, "isotope": "59Co", "quadrupole_coupling_size_MHz": 35.4, "highest_NQR_line_MHz": 7.59}, "Co3": {"Vzz_1e21_V_per_m2": -5.0, "asymmetry": 0.79, "isotope": "59Co", "quadrupole_coupling_size_MHz": 50.7, "highest_NQR_line_MHz": 10.2}, "Co4": {"Vzz_1e21_V_per_m2": 2.93, "asymmetry": 0.44, "isotope": "59Co", "quadrupole_coupling_size_MHz": 29.8, "highest_NQR_line_MHz": 6.25}, "Ga": {"Vzz_1e21_V_per_m2": -1.09, "asymmetry": 0.0, "Vzz_axis": "along c (towards a neighbouring Y)", "isotope": "69Ga", "quadrupole_coupling_size_MHz": 4.52, "highest_NQR_line_MHz": 2.26}}}, "ground_state": {"method": "r²SCAN", "program": "dft", "energy_above_hull_meV_per_atom": 114, "magnetic_order": "ferromagnetic"}, "notes_on_the_results": {"notes": ["By Löwdin's projections, Ga's p orbital along the axis of Vzz holds 0.91 electrons, and the two across it 0.91 each on average. These counts move charge from anions to cations, so they compare only between sites with like neighbours, and to about 0.03 electron. In our tests an imbalance of under 0.2 electron followed the gradient poorly.", "At Y1, Y2, Y3, Co1, Co2, Co3 and Co4, a coarser mesh of k-points may change the gradient by up to a quarter, or by 0.04 × 10²¹ V/m² where it is small."]}, "run_times": {"this_property": ["r²SCAN single point with electric field gradients, 2 runs (12 atoms, spin-polarised): 80 s (1,323 k-points) and 92 s (500 k-points) on 16 vCPUs.", "r²SCAN single point (12 atoms, 512 k-points, spin-polarised): 2.0 min on 16 vCPUs (Intel Xeon).", "Together these used 78 vCPU-minutes."]}}